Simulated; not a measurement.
{"formula": "Mg2Ag5Au5", "space_group": "C2/m", "property": "plasma frequency and Fermi velocity", "method": {"name": "r²SCAN", "program": "The DFT code and BoltzTraP2 26.3.1", "known_error": "In our tests on 28 metals, its plasma frequencies missed the measured ones by 13% in the median and were mostly too high, most of all in the magnets Fe and FeSn, at 1.7 and 2.6 times the measured."}, "notes": ["BoltzTraP2 interpolated the bands from 15721 irreducible k-points. The sums over the Fermi surface are at 300 K, without spin–orbit coupling. The plasma frequency is Drude's, unscreened. All electrons are taken to have one mean free path λ, which isn't calculated. Correlations that make electrons heavier are left out."], "structure": {"cell": {"a": 12.164, "b": 4.156, "c": 9.18, "beta": 116.12}, "sites": [["Mg", "4i", 0.4156, 0, 0.7536], ["Ag", "2a", 0, 0, 0], ["Ag", "4i", 0.0843, 0, 0.7499], ["Ag", "4i", 0.1644, 0, 0.4987], ["Au", "2d", 0, 0.5, 0.5], ["Au", "4i", 0.2443, 0, 0.252], ["Au", "4i", 0.3379, 0, 0.0055]], "relaxed_in": "r²SCAN", "starting_structure": "a calculated one from the Alexandria database"}, "values": {"plasma_frequency_eV": 6.86, "rms_fermi_velocity_1e5_m_per_s": 10.9, "resistivity_times_mean_free_path_1e-16_ohm_m2": 11.9, "lowest_plasma_frequency_eV": 6.48, "highest_plasma_frequency_eV": 7.08, "resistivity_times_mean_free_path_along_best_axis_1e-16_ohm_m2": 11.3, "resistivity_times_mean_free_path_along_worst_axis_1e-16_ohm_m2": 13.2}, "ground_state": {"method": "r²SCAN", "program": "dft", "energy_above_hull_meV_per_atom": 40, "magnetic_order": "none"}, "notes_on_the_results": {"notes": ["The plasma frequency is 7.08 eV at 10° from the normal to the ab plane, 7.02 along b and 6.48 at 10° from a, with a root mean square of 6.86. On their own k-mesh, these sums have 0.26 states per eV and atom at the Fermi level.", "The resistivity times λ is 11.3 × 10⁻¹⁶ Ω m² at 12° from the normal to the ab plane, 11.4 along b and 13.2 at 12° from a, with a harmonic mean of 11.9."]}, "run_times": {"this_property": ["r²SCAN single point with band energies, 38 runs (12 atoms, 240 k-points): from 15 s (bands at 111 k-points) to 60 s (bands at 673 k-points) on 16 vCPUs, summing to 21 min.", "BoltzTraP2, band interpolation and Boltzmann transport, 4 runs (12 atoms, 6 bands): from 13 s (111 irreducible k-points) to 29 s (2,017 irreducible k-points) on 4 vCPUs (AMD EPYC), summing to 74 s.", "BoltzTraP2, band interpolation and Boltzmann transport, 2 runs (12 atoms, 6 bands): 89 s (5,408 irreducible k-points) and 14 min (15,721 irreducible k-points) on 32 vCPUs (AMD EPYC).", "Together these used 14 vCPU-hours."]}}